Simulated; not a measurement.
{"material": "amorphous SiO₂", "defect": "Sc in place of Si", "method": "These results are calculated by density functional theory, in the hybrid HSE06 unless a key names another functional. The film is modelled by 6 periodic cells, with no surface, which were chosen from 12 for a low energy, a wide gap and few dangling bonds. First the learned potential PET-MAD-S 1.6 quenched them from the melt at about 80 K/ps, with springs to keep hot anions from pairing. r²SCAN then aged each by keeping whichever of over 100 local disturbances lowered it, and r²SCAN+rVV10 relaxed it to zero stress. Plain r²SCAN then relaxed its atoms once more. Each site is a random Si atom of a cell. The film only relaxes about the defect, and isn't melted or annealed with it, so an impurity that was there during growth may be bonded otherwise. Our plane-wave PAW DFT code relaxed each charge at fixed volume and spin, first in r²SCAN (500 eV) from distorted starts and from the neighbouring charges' structures, and then in HSE06 (450 eV) from the best of those, at the k-point (¼, ¼, ¼), with Γ too for the band edges. Spin–orbit coupling and zero-point motion are left out. Charged cells have Kumagai and Oba's correction, and vertical levels that of Gake et al., both in our own code, with the film's dielectric constants from perturbation theory in r²SCAN, at Γ in one to three of its cells.", "known_error": "In our tests, mostly on vacancies, H and main-group guests in oxides and nitrides, a site's thermodynamic level in HSE06 moved by 0.05 eV in VASP at the same structures (root mean square), by 0.2 in a cell four times as large, and by 0.2 with 60% more starts, which moved a mean of six sites by 0.1. Most hardly moved, and a few by 1 eV or more. Those starts moved HSE06's vertical levels by 0.4 eV, and formation energies in both HSE06 and r²SCAN by 0.2, apart from two sites in Si₃N₄. Where we compared them, HSE06's gaps of such cells lay from about 1.5 eV under measured ones (SiO₂ and AlN) to about 1 over (Nb₂O₅), so whether a level near an edge is in a real film's gap isn't settled.", "check_against_measurements": "In HSE06, eleven vertical levels in amorphous oxides were 0.9 eV from measured absorption, photoemission and detrapping energies (root mean square), which misses our bar of 0.6, though an absorption also has the attraction that these leave out. The error in a change was 1.2 eV, against 2.1 for predicting none. HSE06's thermodynamic levels in two silicate glasses failed against redox potentials in melts: under 80% of pairs were in order, and changes were worse than predicting none. A melt compensates each charge and these cells don't, and the errors follow the defect's charge, by about 1 eV for each unit.", "warnings": ["Some of these results are doubtful; see the notes after them."], "definitions": "A level is the Fermi level at which two relaxed charges are equal in energy, whatever barrier lies between them. A vertical level keeps the atoms of its first charge, and has no attraction between electron and hole. Each method's edges are its own highest filled and lowest empty levels of the same cell with nothing added. They can be tail states, and they and the film's own traps can lie on the miscoordinated atoms that a fast quench leaves. U is the level at which a charge gains an electron less that at which it loses one. It is given only at sites where every carrier is on or beside the defect, and the spin on the Sc changes in both steps with no bond between anions made or broken, so its mean needn't be the difference of the mean levels. A carrier counts as spread if under about half of it lies in a sphere of 15 atoms' volume. So small a cell can't hold a shallow, hydrogen-like state. A state with no unpaired electron is spin-restricted. Each method has its own state of each charge, which is the lowest that it found, except that one with a spread carrier has to be 0.7 eV lower to count, and one with a carrier trapped elsewhere 0.5 eV. Charges that weren't tried can be lower, as the film itself can trap further carriers. A bond is any contact within 0.45 Å of the covalent radii's sum that no third atom bridges at over 80°. Formation energies have the Fermi level at the method's own valence edge, and exchange atoms with hcp Sc and Si. They leave out what the glass itself gained, where undoing the defect shows a gain. If the Sc held all the change, its formal valence would be the charge plus 4. An atom's spin or share is that in its Voronoi cell.", "charges_tried": ["0", "−1"], "site": "3 of 6", "place_angstrom": [3.24, 10.19, 6.12], "bonds_of_the_Si_that_was_there_in_r2scan": "O at 1.61, O at 1.61, O at 1.61, O at 1.63 Å", "the_host_cells_atoms_by_number_of_bonds_in_r2scan": {"O": {"2": 72}, "Si": {"4": 36}}, "structure_before_relaxing_made_from_the_r2scan_host": {"lattice_angstrom": [[11.573, 0.278, -0.173], [0.278, 11.647, -0.398], [-0.173, -0.398, 12.012]], "positions_angstrom": {"O1": [11.55, 1.8, 0.83], "O2": [6.22, 11.76, 7.34], "O3": [9.06, 4.94, 7.55], "O4": [9.46, 1.67, 4.5], "O5": [2.82, 9.29, 10.07], "O6": [7.83, 0.16, 9.58], "O7": [5.97, 9.45, 3.18], "O8": [5.04, 8.09, 9.3], "O9": [9.36, 8.62, 0.98], "O10": [10.92, 0.62, 6.37], "O11": [7.13, 5.08, 9.16], "O12": [0.29, 8.32, 0.13], "O13": [6.18, 2.17, 6.28], "O14": [11.46, 4.52, 8.47], "O15": [6.84, 6.25, 6.73], "O16": [9.42, 6.23, 2.07], "O17": [9.95, 2.42, 8.13], "O18": [7.97, 3.73, 5.26], "O19": [4.25, 6.67, 6.3], "O20": [4.4, 7.66, 2.12], "O21": [3.64, 11.32, 11.55], "O22": [7.16, 9.54, 8.37], "O23": [1.06, 10.72, 11.32], "O24": [9.03, 8.34, 3.58], "O25": [0.81, 1.28, 8.5], "O26": [10.84, 4.31, 1.14], "O27": [2.21, 3.88, 9.85], "O28": [11.27, 8.5, 5.04], "O29": [9.69, 3.98, 3.41], "O30": [7.28, 8.12, 10.61], "O31": [9.84, 0.25, 11.17], "O32": [7.1, 7.46, 2.0], "O33": [9.38, 9.54, 9.69], "O34": [6.67, 11.41, 4.75], "O35": [1.03, 6.26, 1.43], "O36": [5.77, 2.05, 1.22], "O37": [2.91, 9.65, 0.79], "O38": [0.55, 5.64, 10.83], "O39": [10.62, 11.47, 8.32], "O40": [3.7, 2.53, 2.79], "O41": [3.81, 9.52, 7.5], "O42": [4.88, 0.26, 3.14], "O43": [10.87, 10.9, 0.81], "O44": [11.3, 9.16, 2.58], "O45": [2.97, 0.24, 9.46], "O46": [2.83, 4.79, 7.46], "O47": [3.2, 2.32, 7.94], "O48": [2.83, 7.27, -0.07], "O49": [8.33, 0.5, 6.56], "O50": [5.54, 6.06, 10.92], "O51": [5.14, 8.74, -0.09], "O52": [2.07, 9.24, 5.57], "O53": [10.55, 3.68, 5.95], "O54": [6.18, 2.53, 3.71], "O55": [4.28, 10.4, 4.9], "O56": [2.76, 7.27, 8.41], "O57": [4.34, 1.89, 10.96], "O58": [8.51, 7.28, 8.47], "O59": [1.81, 7.33, 3.75], "O60": [1.57, 6.69, 6.22], "O61": [5.64, 11.17, 9.85], "O62": [9.91, 10.68, 4.3], "O63": [0.06, 3.0, 11.02], "O64": [4.72, 4.18, 9.17], "O65": [2.75, 4.99, 2.92], "O66": [5.87, 7.0, 4.3], "O67": [11.7, 5.56, 3.37], "O68": [1.82, 3.33, 1.11], "O69": [5.49, 4.56, 5.28], "O70": [2.43, 0.01, 6.89], "O71": [6.23, 3.59, 11.29], "O72": [4.28, 4.17, 0.85], "Si73": [10.28, 3.91, 7.55], "Si74": [9.55, 11.15, 9.48], "Si75": [2.54, 10.13, 11.44], "Si76": [1.23, 6.99, 0.02], "Si77": [10.85, 9.31, 1.02], "Si78": [2.36, 0.97, 8.18], "Si79": [3.82, 8.29, 0.74], "Si80": [5.73, 7.65, 10.69], "Si81": [1.28, 7.89, 5.18], "Si82": [9.57, 0.42, 5.51], "Si83": [10.37, 9.19, 3.91], "Si84": [8.11, 8.6, 9.3], "Si85": [7.85, 5.89, 7.96], "Si86": [3.59, 8.6, 8.82], "Si87": [5.63, 6.13, 5.65], "Si88": [6.75, 11.07, 8.69], "Si89": [8.7, 7.67, 2.13], "Si90": [5.91, 4.7, 10.13], "Si91": [0.65, 4.19, 10.08], "Si92": [2.87, 6.34, 7.09], "Si93": [5.47, 10.8, 3.89], "Si94": [10.89, 1.11, 7.92], "Si95": [5.82, 7.87, 2.92], "Si96": [6.72, 0.65, 6.44], "Si97": [4.03, 0.35, 10.66], "Si98": [0.32, 3.05, 0.6], "Si99": [9.45, 3.27, 4.8], "Si100": [10.43, 5.05, 2.49], "Si101": [5.29, 3.13, 0.09], "Si102": [1.47, 5.98, 2.95], "Si103": [3.26, 3.78, 8.63], "Si104": [3.12, 3.77, 1.92], "Si105": [5.14, 1.8, 2.71], "Si106": [6.44, 3.27, 5.12], "Si107": [11.2, 0.36, 0.21], "Sc108": [3.24, 10.19, 6.12]}}, "gap_in_hse06_ev": 7.48, "gap_in_r2scan_ev": 6.37, "levels": [{"charges": "0/−1", "above_valence_edge_in_hse06_ev": 1.75, "below_conduction_edge_in_hse06_ev": 5.73, "above_valence_edge_in_r2scan_ev": 1.07, "notes_on_hse06": ["Here the spin changes on the atoms beside the Sc, and hardly on the Sc itself."]}], "vertical_levels": [{"from_charge": "0", "to_charge": "−1", "above_valence_edge_in_hse06_ev": 3.57, "below_conduction_edge_in_hse06_ev": 3.91}, {"from_charge": "−1", "to_charge": "0", "above_valence_edge_in_hse06_ev": 0.65, "below_conduction_edge_in_hse06_ev": 6.83}], "states_in_hse06": [{"charge": "0", "unpaired_electrons": 1, "carriers": "on or beside the defect", "lowest_of_the_charges_tried_at_fermi_levels": "below 1.75 eV", "formation_energy_in_r2scan_ev": 1.87, "bonds_of_the_added_Sc": "O at 1.88, O at 1.93, O at 1.97, O at 2.19, O at 2.42 Å", "atoms_with_most_spin": [{"atom": "O41", "spin": 0.75, "from_the_added_atom_angstrom": 2.2, "bonds": "Si at 1.67, Sc at 2.19 Å"}, {"atom": "O52", "spin": 0.19, "from_the_added_atom_angstrom": 1.9, "bonds": "Si at 1.60, Sc at 1.93 Å"}], "other_minima": [{"uncorrected_energy_over_this_in_hse06_ev": 0.31, "unpaired_electrons": 1}], "unpaired_electrons_tried_in_either_method": [1], "starts": {"HSE06": 3, "r²SCAN": 9}, "largest_force_ev_per_angstrom": 0.013, "relaxed_positions_of_atoms_that_moved_over_0.15_angstrom": {"O2": [6.2, 11.99, 7.42], "O3": [9.14, 5.08, 7.52], "O7": [6.19, 9.48, 3.08], "O10": [10.59, 0.53, 6.49], "O13": [5.89, 2.06, 5.88], "O18": [7.98, 3.55, 5.49], "O21": [3.51, 11.36, 11.44], "O22": [7.12, 9.68, 8.32], "O25": [0.75, 1.34, 8.36], "O26": [10.84, 4.14, 1.26], "O29": [9.57, 4.09, 3.54], "O30": [7.25, 8.27, 10.56], "O31": [9.71, 0.2, 11.37], "O34": [5.75, 11.12, 5.07], "O35": [1.09, 6.11, 1.44], "O36": [5.96, 2.15, 1.0], "O39": [10.64, 11.61, 8.53], "O40": [3.95, 2.47, 2.7], "O42": [5.59, 0.39, 2.95], "O45": [2.89, 0.21, 9.33], "O49": [7.94, 0.32, 6.08], "O52": [2.15, 9.03, 5.64], "O54": [6.46, 2.83, 3.45], "O55": [3.82, 10.54, 3.61], "O60": [1.52, 6.54, 6.2], "O64": [4.69, 4.36, 9.15], "O67": [11.76, 5.41, 3.39], "O68": [1.86, 3.2, 1.21], "O70": [2.49, 0.35, 6.66], "O71": [6.22, 3.63, 11.14], "Si82": [9.42, 0.36, 5.4], "Si93": [5.37, 10.81, 3.47], "Si96": [6.36, 0.57, 6.29], "Si97": [3.93, 0.38, 10.55], "Si101": [5.29, 3.17, -0.06], "Si105": [5.48, 1.94, 2.53], "Sc108": [3.49, 10.41, 5.55]}}, {"charge": "−1", "unpaired_electrons": 0, "lowest_of_the_charges_tried_at_fermi_levels": "above 1.75 eV", "formation_energy_in_r2scan_ev": 2.94, "correction_included_in_hse06_ev": 0.35, "bonds_of_the_added_Sc": "O at 1.91, O at 1.92, O at 1.95, O at 1.98 Å", "unpaired_electrons_tried_in_either_method": [0], "starts": {"HSE06": 1, "r²SCAN": 7}, "largest_force_ev_per_angstrom": 0.032, "relaxed_positions_of_atoms_that_moved_over_0.15_angstrom": {"O3": [9.1, 5.08, 7.45], "O7": [6.24, 9.43, 3.01], "O8": [5.04, 7.93, 9.39], "O12": [0.32, 8.3, 0.29], "O13": [6.08, 2.14, 6.15], "O25": [0.78, 1.46, 8.54], "O27": [2.19, 4.06, 9.89], "O28": [11.08, 8.16, 5.05], "O30": [7.3, 8.27, 10.65], "O31": [9.74, 0.16, 11.29], "O32": [7.13, 7.3, 1.97], "O35": [1.02, 6.1, 1.43], "O36": [5.98, 2.15, 1.09], "O39": [10.61, 11.64, 8.44], "O40": [3.84, 2.44, 2.63], "O41": [3.9, 9.52, 7.65], "O42": [5.32, 0.27, 2.82], "O47": [3.29, 2.41, 8.17], "O50": [5.84, 6.07, 11.05], "O52": [1.76, 9.13, 5.5], "O54": [6.28, 2.64, 3.6], "O55": [4.2, 10.49, 4.24], "O59": [1.71, 7.14, 3.77], "O62": [9.91, 10.58, 4.51], "O64": [4.7, 4.4, 9.28], "O67": [11.77, 5.28, 3.35], "O70": [2.41, 0.37, 6.8], "Si81": [1.13, 7.73, 5.19], "Si83": [10.28, 9.1, 4.01], "Si93": [5.6, 10.8, 3.6], "Si102": [1.48, 5.8, 2.95], "Si105": [5.35, 1.84, 2.55], "Sc108": [3.25, 10.25, 5.93]}}], "notes_on_the_results": {"warnings": ["HSE06 often shares a hole between two O in silica, as at five of our six sites of Al there, where spin resonance finds it on one."]}}